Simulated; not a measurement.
{"formula": "BaMgAu2Al2", "space_group": "P-3m1", "property": "Bader charges", "method": {"name": "r²SCAN, with Bader's analysis of the density", "program": "our DFT code", "known_error": "In our tests on over 100 crystals, our DFT code's and VASP's mean charges of an element differed by 0.01 e in the median, and by about 0.3 e at most, in perchlorates, where our DFT code's match a calculation with all the electrons."}, "notes": ["A Bader charge is not an oxidation state: in a salt it's usually smaller, and in an alloy it also counts how the atoms share the space.", "Our own script averages the atoms' charges, and gives any maximum of the density on a bond between two like atoms of a non-metal or metalloid to those atoms.", "Electrons between the atoms, as in an electride, count as an atom's unless the density has a maximum there.", "The values leave out spin–orbit coupling."], "structure": {"cell": {"a": 4.496, "c": 7.949}, "sites": [["Ba", "1a", 0, 0, 0], ["Mg", "1b", 0, 0, 0.5], ["Au", "2d", "1/3", "2/3", 0.3235], ["Al", "2d", "1/3", "2/3", 0.6739]], "relaxed_in": "r²SCAN", "starting_structure": "a calculated one from the Alexandria database"}, "values": {"mean_charges_e": {"Ba": 1.3, "Mg": 1.6, "Au": -2.62, "Al": 1.17}, "mean_basin_volumes_Å3": {"Ba": 29.3, "Mg": 6.0, "Au": 37.8, "Al": 14.1}}, "ground_state": {"method": "r²SCAN", "program": "our DFT code", "energy_above_hull_meV_per_atom": 0, "magnetic_order": "none"}, "run_times": {"this_property": ["Our DFT code, r²SCAN single point with Bader charges (6 atoms, 847 k-points): 13 s on 4 vCPUs (AMD EPYC)."]}}